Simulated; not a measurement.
{"formula": "RbSbH2Br8", "space_group": "P-1", "property": "orbital make-up of the electronic states", "method": {"name": "r²SCAN+rVV10, with Löwdin's projections of the states", "program": "our DFT code", "known_error": "In our tests on 61 crystals, our DFT code and VASP agreed within 0.05 eV on a centre and 1 point on a share nine times in ten, but another choice of orbitals often changes a share by 10 to 60% of itself, and typically moves a centre by 0.1 eV, or by 0.3 for an early metal's d and 0.7 for a metal's p."}, "notes": ["Our DFT code projects the states on free atoms' orbitals, made orthogonal by Löwdin's method, and our own script averages over energy, so counts and shares are approximate.", "A shell's centre is the mean energy of the middle 80% of its filled states, over all its element's atoms, and its marks are the means around their 10% and 90% points. Its count includes its share of the bonds, so a formally empty shell has one too.", "Energies are from the valence-band top, and states are counted down to −12 eV, or −17 for Rb 4p, Sb 5s, Sb 5p and Br 4p. A shell may have gaps between its marks, so its centre is a mean and needn't be a level. Weight in a distant band can pull a mark far out, and the centre too.", "The shares of the highest filled and the lowest empty state are means over any states that are degenerate with them. Those within 0.3 eV can differ, since a flatter band nearby can outweigh that state.", "The rest of the states lies in shells that aren't named, such as most elements' outer s, or in no orbital, as between the atoms. Most metals' empty p shells aren't projected on, so their neighbours' counts and shares take in part of that weight.", "These states are calculated without spin–orbit coupling, which would split Br 4p, Rb 4p and Sb 5p.", "The remaining notes are on the crystal's structure and ground state.", "The gap of a halide in r²SCAN+rVV10 is typically 25 to 35% too narrow, by our tests."], "caution": "The crystal's structure or ground state is in some doubt; see the notes after the results.", "values": {"filled_shells": {"Rb 4p": {"electrons_per_atom": 6.0, "centre_eV": -9.51, "lower_mark_eV": -9.6, "upper_mark_eV": -9.5}, "Sb 5s": {"electrons_per_atom": 1.4, "centre_eV": -9.92, "lower_mark_eV": -15.1, "upper_mark_eV": -8.5}, "Sb 5p": {"electrons_per_atom": 2.4, "centre_eV": null, "lower_mark_eV": null, "upper_mark_eV": -3.8}, "H 1s": {"electrons_per_atom": 0.5, "centre_eV": -5.03, "lower_mark_eV": -5.2, "upper_mark_eV": -4.6}, "Br 4p": {"electrons_per_atom": 5.3, "centre_eV": -1.56, "lower_mark_eV": -4.3, "upper_mark_eV": -0.4}}, "shares_within_0.3_eV_of_the_valence_band_top_percent": {"Br 4p": 99, "the rest": 1}, "shares_within_0.3_eV_of_the_conduction_band_bottom_percent": {"Br 4p": 70, "Sb 5s": 28, "the rest": 3}, "shares_of_the_highest_filled_state_percent": {"Br 4p": 100}, "shares_of_the_lowest_empty_state_percent": {"Br 4p": 69, "Sb 5s": 29, "the rest": 2}}, "structure": {"cell": {"a": 6.52, "b": 6.586, "c": 9.385, "alpha": 76.48, "beta": 79.02, "gamma": 77.83}, "sites": [["Rb", "1a", 0, 0, 0], ["Sb", "1b", 0, 0, 0.5], ["H", "2i", 0.4541, 0.7169, 0.2709], ["Br", "2i", 0.1641, 0.221, 0.2538], ["Br", "2i", 0.0904, 0.2516, 0.6418], ["Br", "2i", 0.3616, 0.7591, 0.5237], ["Br", "2i", 0.5156, 0.6945, 0.1177]], "relaxed_in": "r²SCAN+rVV10", "starting_structure": "a calculated one from the Alexandria database"}, "ground_state": {"method": "r²SCAN+rVV10", "program": "our DFT code", "energy_above_hull_meV_per_atom": 35, "magnetic_order": "none"}, "notes_on_the_results": {"notes": ["Part of Sb 5p lies far down, among the s bands, which pull its lower mark down to −14.1 eV, and can pull its centre too, which comes out at −6.02 eV, so neither is given as a value.", "The highest energy at which Rb 4p holds most of the states is −9.42 eV, and the next band begins 0.70 eV above that.", "The remaining notes are on the crystal's structure and ground state.", "The crystal's relaxation moved far from the starting structure."]}, "run_times": {"this_property": ["Our DFT code, r²SCAN+rVV10 single point with density of states (12 atoms, 48 k-points, 486-point k-mesh for the density of states): 60 s on 16 vCPUs (Intel Xeon)."]}}